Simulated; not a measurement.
{"formula": "C10H14B2Cl4MnN2O4", "space_group": "P-1", "property": "band gap and magnetic moments under pressure", "method": {"name": "r²SCAN+rVV10, from cells of slightly less and more volume with the shape and atoms relaxed, at 0 K", "program": "dft", "known_error": "In our tests of r²SCAN on nine mostly stiff crystals without moments, the gap's dE/d ln V was on average 1.0 eV from the measured one and its dE/dP 7 meV per GPa, though a soft crystal's error per GPa can be many times that, and those tests say nothing of a magnet's slopes."}, "notes": ["Its molecules, chains or layers are only weakly bound to one another, so the modulus, and any slope per GPa, is rough.", "The remaining notes are on the crystal's structure and ground state.", "Without a U, the gap in r²SCAN+rVV10 of a compound with moments on an open d shell can be several times too narrow.", "r²SCAN+rVV10 can choose the wrong magnetic order, or give one to a crystal that really has none."], "caution": "Some of these results are doubtful; see the notes after them.", "structure": {"cell": {"a": 3.678, "b": 7.844, "c": 13.992, "alpha": 84.79, "beta": 81.95, "gamma": 79.9}, "sites": [["N", "2i", 0.4796, 0.3816, 0.7826], ["H", "2i", 0.0509, 0.0438, 0.309], ["H", "2i", 0.1118, 0.1102, 0.5451], ["H", "2i", 0.3057, 0.5137, 0.4508], ["H", "2i", 0.325, 0.2258, 0.2009], ["H", "2i", 0.4069, 0.2774, 0.827], ["H", "2i", 0.5075, 0.7559, 0.3369], ["H", "2i", 0.4759, 0.5213, 0.9006], ["Mn", "1a", 0, 0, 0], ["B", "2i", 0.1855, 0.1925, 0.4078], ["C", "2i", 0.303, 0.3469, 0.3361], ["C", "2i", 0.356, 0.499, 0.3738], ["C", "2i", 0.3605, 0.3386, 0.2357], ["C", "2i", 0.4639, 0.6345, 0.3131], ["C", "2i", 0.4725, 0.4767, 0.1774], ["O", "2i", 0.0682, 0.0524, 0.3782], ["O", "2i", 0.2005, 0.2055, 0.5029], ["Cl", "2i", 0.0913, 0.0398, 0.8148], ["Cl", "2i", 0.397, 0.2248, 0.0029]], "relaxed_in": "r²SCAN+rVV10", "starting_structure": "a measured one from the Crystallography Open Database"}, "values": {"gap_slope_with_pressure_meV_per_GPa": 15.1, "gap_slope_with_log_volume_eV": -0.28, "least_direct_gap_slope_with_log_volume_eV": -0.28, "log_moment_slope_with_log_volume": 0.02, "hydrostatic_bulk_modulus_GPa": 18.5}, "ground_state": {"method": "r²SCAN+rVV10", "program": "dft", "energy_above_hull_meV_per_atom": 183, "band_gap_eV": 1.28, "magnetic_order": "antiferromagnetic"}, "notes_on_the_results": {"notes": ["With 2% less and more volume (steps of 0.02 in ln V), and the shape and atoms relaxed, in the same magnetic order, the pressure changes by +0.39 and −0.35 GPa, which is a bulk modulus of 18.5 GPa. Each 1% of volume changes a by 0.46%, b by 0.16% and c by 0.22%, and the angles too.", "The r²SCAN+rVV10 gap changes by +8 meV when squeezed and by −3 meV when stretched, so dE/d ln V is −0.28 eV and dE/dP is 15.1 meV per GPa. The two sides differ, so that slope is rough.", "The gap stays direct, so the least direct gap has nearly the same slope.", "The integral of the spin density's size, which is 0.13 μB per atom, changes by −0.03% when squeezed and by +0.03% when stretched, so d ln m/d ln V is 0.02.", "A slope of under 1 eV in the volume is within the method's error, so even its sign is unsure."]}, "run_times": {"this_property": ["r²SCAN+rVV10 relaxation in a fixed cell, 11 runs (148 atoms, 30 k-points, spin-polarised): from 2.5 min (1 step) to 5.8 min (7 steps) on 16 vCPUs (AMD EPYC), summing to 43 min.", "r²SCAN+rVV10 single point with band energies, 3 runs (148 atoms, 30 k-points, bands at 41 k-points, spin-polarised): 2.8 to 3.8 min each on 16 vCPUs (AMD EPYC), summing to 9.4 min.", "Together these used 14 vCPU-hours."]}}